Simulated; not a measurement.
{"material": "amorphous Si₀.₆Zr₀.₄O₂ on Ge", "family": "amorphous insulators on silicon, germanium and other cubic channels", "design": {"channel": "Ge", "host": "Si", "guest": "Zr", "share": 0.4, "nitrogen": 0}, "what": "one periodic stack of amorphous Si₀.₆Zr₀.₄O₂ and Ge(001), with two interfaces", "formula": "Zr18Ge88O106Si27", "method": "A stack is periodic, with two abrupt interfaces on Ge(001), and has no native oxide, interlayer, hydrogen or fixed charge. The insulator has just enough extra anions to take the electrons of the faces' cut bonds. The insulator was melted and quenched between the faces by the learned potential PET-MAD, with every mass set to 25 u, under restraints that keep the channel whole, its back bonds free of anions, the anions apart and the film unpolarised. Then r²SCAN relaxed it for up to about eight steps at one k-point, with the channel's inner planes held, and lined up the two sides by the potentials at their atoms. The insulator's edges are medians over 6 cells of the glass alone, which PET-MAD quenched and r²SCAN relaxed. They are from PBE0 with 1/ε∞ of exact exchange, in one snapshot of PET-MAD's zero-point and 300 K vibrations. The channel's edges are HSE06's at r²SCAN's lattice, with the valence edge raised as spin–orbit coupling raises r²SCAN's. The code is our DFT code, but for the channel's lattice and spin–orbit shift and the glass's ε∞, which are VASP's.", "check_against_measurements": {"summary": "This method failed its check, against internal photoemission from one group on 12 channels and photoemission from seven groups on silicon. Between channels, a change in the insulator's conduction edge over the channel's valence edge was 0.68 eV off (root mean square), where 0.5 was allowed and predicting no change gives 0.70. A change of insulator was 0.69 eV off for electrons, against 0.64, and 0.87 for holes, against 0.92. Without silica, both were about twice as far off as predicting no change. Against internal photoemission, the conduction edges of insulators other than silica lay 0.5 eV too low on silicon, on average, and 0.5 eV too high on germanium. Barriers for holes were 0.7 eV too high on average, and Al₂O₃'s and HfO₂'s on silicon 0.9 to 2.3 eV too high. Nine of the alloy channels weren't compared, SiGe among them. The channel's gap, which the barrier for electrons subtracts, is unchecked, as are the density, the permittivity and the bonds.", "properties": {}}, "caveats": ["The potential feels no long-range field, and it sets where the ions near the interface end up, and so the interface's dipole. Melting eight pairs again in r²SCAN moved their mean barriers by up to 0.7 eV, and the standard errors leave that out.", "A stack has a gap if r²SCAN gives it over 0.3 eV at its one k-point. The others are averaged in, and the mean is unsound if they are the majority.", "By our own rule, a cell is partly crystallised if its cations' strongest Bragg peak is over half a perfect crystal's. Glassy ones have 0.15 to 0.4 of it, and some lie between.", "The hybrid's gaps of these glasses can miss those of real films by about 2 eV either way. Silica's is 9.9 eV against a measured 8.9 (Afanas'ev and Stesmans, 2000)."], "this_stack": {"electron_barrier_ev": 3.953, "hole_barrier_ev": 3.172, "r2scan_gap_at_one_k_point_ev": 0.593}, "mean_of_all_stacks": {"electron_barrier_ev": 3.437, "hole_barrier_ev": 3.695, "percent_with_a_gap": 70.0}, "partly_crystallised": false, "strongest_bragg_peak_of_the_cations": 0.199, "mean_atom_of_the_channel_faces": {"bonds_to_insulator_anions": 2.0, "bonds_to_insulator_cations": 0.0, "bonds_along_the_face": 0.0, "share_with_under_four_bonds": 0.062}, "largest_force_left_ev_angstrom": 0.112, "quench_ps": 13.8, "structure_from_learned_potential": {"lattice_angstrom": [[11.361, 0.0, 0.0], [0.0, 11.361, 0.0], [0.0, 0.0, 32.784]], "sites_fractional": [["Ge", 0.014, 0.0532, 0.4357], ["Ge", 0.2396, 0.2709, 0.4422], ["Ge", 0.0449, 0.5409, 0.4378], ["Ge", 0.2427, 0.7481, 0.4212], ["Ge", 0.447, 0.9739, 0.4325], ["Ge", 0.7599, 0.2651, 0.4306], ["Ge", 0.4754, 0.473, 0.43], ["Ge", 0.7376, 0.7544, 0.4336], ["Ge", 0.1284, 0.3863, 0.3913], ["Ge", 0.3537, 0.135, 0.3931], ["Ge", 0.1085, 0.8892, 0.3911], ["Ge", 0.3788, 0.6212, 0.386], ["Ge", 0.6189, 0.371, 0.3883], ["Ge", 0.8782, 0.1411, 0.3864], ["Ge", 0.6152, 0.8846, 0.3924], ["Ge", 0.8774, 0.6266, 0.3968], ["Ge", 0.0078, 0.26, 0.3459], ["Ge", 0.2449, 0.002, 0.3474], ["Ge", 0.9942, 0.751, 0.3487], ["Ge", 0.2513, 0.4997, 0.3452], ["Ge", 0.4946, 0.2426, 0.3477], ["Ge", 0.7513, 0.0027, 0.3482], ["Ge", 0.5044, 0.752, 0.3464], ["Ge", 0.7513, 0.5008, 0.3494], ["Ge", 0.125, 0.125, 0.3032], ["Ge", 0.375, 0.375, 0.3032], ["Ge", 0.125, 0.625, 0.3032], ["Ge", 0.375, 0.875, 0.3032], ["Ge", 0.625, 0.125, 0.3032], ["Ge", 0.875, 0.375, 0.3032], ["Ge", 0.625, 0.625, 0.3032], ["Ge", 0.875, 0.875, 0.3032], ["Ge", 0.0, 0.0, 0.2599], ["Ge", 0.25, 0.25, 0.2599], ["Ge", 0.0, 0.5, 0.2599], ["Ge", 0.25, 0.75, 0.2599], ["Ge", 0.5, 0.0, 0.2599], ["Ge", 0.75, 0.25, 0.2599], ["Ge", 0.5, 0.5, 0.2599], ["Ge", 0.75, 0.75, 0.2599], ["Ge", 0.125, 0.375, 0.2166], ["Ge", 0.375, 0.125, 0.2166], ["Ge", 0.125, 0.875, 0.2166], ["Ge", 0.375, 0.625, 0.2166], ["Ge", 0.625, 0.375, 0.2166], ["Ge", 0.875, 0.125, 0.2166], ["Ge", 0.625, 0.875, 0.2166], ["Ge", 0.875, 0.625, 0.2166], ["Ge", 0.0, 0.25, 0.1733], ["Ge", 0.25, 0.0, 0.1733], ["Ge", 0.0, 0.75, 0.1733], ["Ge", 0.25, 0.5, 0.1733], ["Ge", 0.5, 0.25, 0.1733], ["Ge", 0.75, 0.0, 0.1733], ["Ge", 0.5, 0.75, 0.1733], ["Ge", 0.75, 0.5, 0.1733], ["Ge", 0.125, 0.125, 0.13], ["Ge", 0.375, 0.375, 0.13], ["Ge", 0.125, 0.625, 0.13], ["Ge", 0.375, 0.875, 0.13], ["Ge", 0.625, 0.125, 0.13], ["Ge", 0.875, 0.375, 0.13], ["Ge", 0.625, 0.625, 0.13], ["Ge", 0.875, 0.875, 0.13], ["Ge", 0.9982, 0.0038, 0.0854], ["Ge", 0.2637, 0.2402, 0.0894], ["Ge", 0.0071, 0.4956, 0.0862], ["Ge", 0.2498, 0.753, 0.0841], ["Ge", 0.5027, 0.9986, 0.0855], ["Ge", 0.7497, 0.255, 0.0827], ["Ge", 0.4936, 0.5045, 0.0843], ["Ge", 0.7492, 0.7543, 0.0888], ["Ge", 0.1659, 0.3812, 0.0483], ["Ge", 0.3824, 0.1266, 0.0414], ["Ge", 0.1245, 0.8829, 0.0419], ["Ge", 0.3774, 0.6373, 0.0374], ["Ge", 0.6132, 0.3782, 0.0392], ["Ge", 0.8858, 0.1333, 0.0385], ["Ge", 0.6416, 0.8866, 0.0434], ["Ge", 0.8684, 0.6245, 0.0488], ["Ge", 0.0386, 0.2676, 0.0059], ["Ge", 0.2274, 0.035, 0.9979], ["Ge", 0.9912, 0.7467, 0.0063], ["Ge", 0.2943, 0.478, 0.9926], ["Ge", 0.5226, 0.2219, 0.9934], ["Ge", 0.7502, 0.0172, 0.9938], ["Ge", 0.5206, 0.7657, 0.0002], ["Ge", 0.7113, 0.5448, 0.0053], ["O", 0.5602, 0.4019, 0.62], ["O", 0.5569, 0.9099, 0.815], ["O", 0.7547, 0.8927, 0.7734], ["O", 0.3791, 0.3616, 0.4445], ["Si", 0.4769, 0.3041, 0.6411], ["Si", 0.721, 0.4744, 0.9171], ["Si", 0.6341, 0.9582, 0.5587], ["O", 0.1682, 0.8855, 0.8517], ["O", 0.6556, 0.1441, 0.7304], ["O", 0.4261, 0.3298, 0.8791], ["O", 0.0165, 0.264, 0.9123], ["Zr", 0.4779, 0.1103, 0.7155], ["O", 0.3844, 0.1511, 0.8352], ["Si", 0.4008, 0.6366, 0.7951], ["O", 0.8009, 0.367, 0.8991], ["O", 0.6174, 0.6158, 0.5481], ["O", 0.4688, 0.1827, 0.9458], ["O", 0.1011, 0.3081, 0.7303], ["O", 0.2053, 0.5065, 0.542], ["O", 0.7445, 0.144, 0.802], ["O", 0.9136, 0.0586, 0.7249], ["O", 0.285, 0.6628, 0.7674], ["Zr", 0.061, 0.1359, 0.739], ["O", 0.372, 0.027, 0.6764], ["Zr", 0.8623, 0.3927, 0.5216], ["O", 0.1641, 0.9806, 0.716], ["O", 0.9125, 0.8502, 0.9778], ["Zr", 0.7629, 0.9749, 0.721], ["O", 0.4015, 0.4019, 0.9629], ["O", 0.3354, 0.6219, 0.5976], ["O", 0.4449, 0.3333, 0.6896], ["O", 0.7207, 0.9933, 0.5204], ["O", 0.5551, 0.5347, 0.4714], ["O", 0.78, 0.4938, 0.9616], ["O", 0.3472, 0.6918, 0.5214], ["Si", 0.3291, 0.577, 0.5506], ["O", 0.5094, 0.8948, 0.5516], ["O", 0.4327, 0.4826, 0.5384], ["O", 0.4948, 0.7272, 0.7719], ["O", 0.9924, 0.4946, 0.9115], ["O", 0.9671, 0.2351, 0.7826], ["O", 0.5869, 0.4327, 0.9216], ["Si", 0.0508, 0.5067, 0.9557], ["Zr", 0.7002, 0.4863, 0.5916], ["Zr", 0.4864, 0.1523, 0.8861], ["O", 0.0298, 0.4798, 0.4876], ["O", 0.3313, 0.7686, 0.9148], ["Si", 0.0255, 0.6304, 0.7591], ["O", 0.4296, 0.4992, 0.803], ["Zr", 0.9407, 0.2214, 0.5971], ["Si", 0.0526, 0.9998, 0.6116], ["O", 0.2054, 0.9087, 0.522], ["O", 0.2873, 0.7893, 0.6857], ["Zr", 0.3847, 0.6872, 0.6519], ["O", 0.3454, 0.2722, 0.6223], ["O", 0.9469, 0.8361, 0.897], ["O", 0.4631, 0.9982, 0.4836], ["Si", 0.2322, 0.0295, 0.6749], ["Si", 0.3753, 0.8959, 0.9288], ["Si", 0.3425, 0.4318, 0.6997], ["O", 0.9279, 0.7929, 0.5187], ["Zr", 0.8791, 0.4294, 0.7871], ["Zr", 0.3714, 0.8637, 0.5145], ["O", 0.8379, 0.3824, 0.5878], ["O", 0.1619, 0.1199, 0.8816], ["O", 0.0632, 0.7389, 0.7902], ["O", 0.5669, 0.2869, 0.7899], ["Si", 0.803, 0.0975, 0.5026], ["O", 0.0831, 0.4997, 0.7751], ["O", 0.6553, 0.1401, 0.9945], ["Zr", 0.2679, 0.0059, 0.8306], ["Si", 0.4806, 0.8702, 0.7752], ["O", 0.7797, 0.1947, 0.6258], ["O", 0.3984, 0.5571, 0.6906], ["O", 0.1906, 0.4816, 0.9529], ["O", 0.1949, 0.171, 0.6773], ["O", 0.0021, 0.0308, 0.9361], ["Zr", 0.7829, 0.7198, 0.5413], ["O", 0.9154, 0.6418, 0.8445], ["O", 0.7043, 0.7344, 0.8306], ["O", 0.5419, 0.754, 0.6502], ["O", 0.7531, 0.4993, 0.8203], ["O", 0.0424, 0.6399, 0.972], ["O", 0.9308, 0.0313, 0.4856], ["O", 0.1777, 0.6417, 0.8756], ["O", 0.6555, 0.1475, 0.8754], ["Zr", 0.7045, 0.7982, 0.6421], ["Zr", 0.4001, 0.3163, 0.8017], ["O", 0.7255, 0.1475, 0.4646], ["Zr", 0.0461, 0.2053, 0.8336], ["O", 0.8361, 0.3665, 0.4605], ["O", 0.3813, 0.6983, 0.8401], ["Si", 0.5628, 0.5095, 0.5202], ["O", 0.9892, 0.4018, 0.9833], ["O", 0.2677, 0.9615, 0.9536], ["O", 0.5529, 0.1837, 0.651], ["O", 0.6178, 0.6539, 0.9823], ["Zr", 0.2061, 0.7934, 0.7385], ["O", 0.2314, 0.4071, 0.67], ["O", 0.7296, 0.5944, 0.8918], ["O", 0.0946, 0.2881, 0.6192], ["O", 0.4059, 0.983, 0.8909], ["O", 0.8433, 0.5598, 0.5376], ["Si", 0.6842, 0.232, 0.7694], ["O", 0.0139, 0.8751, 0.5914], ["O", 0.7575, 0.9553, 0.8504], ["O", 0.9698, 0.3738, 0.8442], ["O", 0.2988, 0.4142, 0.7465], ["O", 0.1506, 0.6527, 0.4509], ["Si", 0.0833, 0.1382, 0.9219], ["O", 0.8419, 0.1989, 0.5344], ["Si", 0.2126, 0.2842, 0.6452], ["O", 0.386, 0.5511, 0.902], ["O", 0.1819, 0.9802, 0.6318], ["O", 0.207, 0.32, 0.4922], ["O", 0.7571, 0.6456, 0.612], ["Si", 0.1651, 0.3858, 0.7643], ["O", 0.682, 0.9951, 0.659], ["Zr", 0.0527, 0.7488, 0.855], ["O", 0.708, 0.7488, 0.4841], ["O", 0.2014, 0.3196, 0.8068], ["O", 0.529, 0.9455, 0.7364], ["Si", 0.3169, 0.6624, 0.882], ["O", 0.1439, 0.1676, 0.9697], ["O", 0.6603, 0.4079, 0.5323], ["Si", 0.6681, 0.1129, 0.6308], ["O", 0.3502, 0.8399, 0.4482], ["O", 0.7919, 0.8231, 0.6915], ["Si", 0.9407, 0.3745, 0.8923], ["Si", 0.1275, 0.4099, 0.5181], ["O", 0.0437, 0.079, 0.5677], ["O", 0.6185, 0.0729, 0.5864], ["O", 0.78, 0.9824, 0.9417], ["Si", 0.776, 0.6201, 0.8454], ["O", 0.0263, 0.3418, 0.5439], ["O", 0.1357, 0.0817, 0.7959], ["O", 0.8929, 0.5831, 0.7569], ["O", 0.7201, 0.86, 0.5812], ["Si", 0.9104, 0.9197, 0.9334], ["O", 0.0853, 0.6796, 0.718], ["O", 0.9691, 0.0807, 0.6384], ["Si", 0.6959, 0.87, 0.8173], ["O", 0.4828, 0.8697, 0.9614], ["O", 0.3397, 0.9062, 0.7825], ["O", 0.1349, 0.1373, 0.4501], ["O", 0.9006, 0.1321, 0.8593], ["Zr", 0.0355, 0.9213, 0.5327], ["Si", 0.4458, 0.4287, 0.9143], ["O", 0.3812, 0.1865, 0.7547], ["O", 0.7684, 0.3371, 0.7546], ["Si", 0.7658, 0.0983, 0.8483]]}, "structure_after_r2scan": {"lattice_angstrom": [[11.361, 0.0, 0.0], [0.0, 11.361, 0.0], [0.0, 0.0, 32.784]], "sites_fractional": [["Ge", 0.01, 0.0461, 0.4343], ["Ge", 0.2359, 0.2638, 0.4391], ["Ge", 0.0402, 0.5348, 0.4363], ["Ge", 0.2375, 0.7415, 0.4203], ["Ge", 0.4434, 0.9682, 0.4329], ["Ge", 0.7536, 0.2552, 0.4288], ["Ge", 0.4707, 0.466, 0.4289], ["Ge", 0.7317, 0.747, 0.4337], ["Ge", 0.1251, 0.3832, 0.3908], ["Ge", 0.352, 0.127, 0.3934], ["Ge", 0.1062, 0.8843, 0.391], ["Ge", 0.3751, 0.6169, 0.3861], ["Ge", 0.6151, 0.3667, 0.3878], ["Ge", 0.8764, 0.137, 0.3856], ["Ge", 0.6113, 0.8814, 0.3928], ["Ge", 0.8743, 0.6221, 0.3962], ["Ge", 0.0059, 0.2579, 0.3452], ["Ge", 0.2422, 0.9986, 0.3469], ["Ge", 0.9921, 0.7484, 0.348], ["Ge", 0.2483, 0.4963, 0.3444], ["Ge", 0.4908, 0.2385, 0.347], ["Ge", 0.7489, 0.9995, 0.3475], ["Ge", 0.5015, 0.7482, 0.3462], ["Ge", 0.7482, 0.4964, 0.3485], ["Ge", 0.125, 0.125, 0.3032], ["Ge", 0.375, 0.375, 0.3032], ["Ge", 0.125, 0.625, 0.3032], ["Ge", 0.375, 0.875, 0.3032], ["Ge", 0.625, 0.125, 0.3032], ["Ge", 0.875, 0.375, 0.3032], ["Ge", 0.625, 0.625, 0.3032], ["Ge", 0.875, 0.875, 0.3032], ["Ge", 0.0, 0.0, 0.2599], ["Ge", 0.25, 0.25, 0.2599], ["Ge", 0.0, 0.5, 0.2599], ["Ge", 0.25, 0.75, 0.2599], ["Ge", 0.5, 0.0, 0.2599], ["Ge", 0.75, 0.25, 0.2599], ["Ge", 0.5, 0.5, 0.2599], ["Ge", 0.75, 0.75, 0.2599], ["Ge", 0.125, 0.375, 0.2166], ["Ge", 0.375, 0.125, 0.2166], ["Ge", 0.125, 0.875, 0.2166], ["Ge", 0.375, 0.625, 0.2166], ["Ge", 0.625, 0.375, 0.2166], ["Ge", 0.875, 0.125, 0.2166], ["Ge", 0.625, 0.875, 0.2166], ["Ge", 0.875, 0.625, 0.2166], ["Ge", 0.0, 0.25, 0.1733], ["Ge", 0.25, 0.0, 0.1733], ["Ge", 0.0, 0.75, 0.1733], ["Ge", 0.25, 0.5, 0.1733], ["Ge", 0.5, 0.25, 0.1733], ["Ge", 0.75, 0.0, 0.1733], ["Ge", 0.5, 0.75, 0.1733], ["Ge", 0.75, 0.5, 0.1733], ["Ge", 0.125, 0.125, 0.13], ["Ge", 0.375, 0.375, 0.13], ["Ge", 0.125, 0.625, 0.13], ["Ge", 0.375, 0.875, 0.13], ["Ge", 0.625, 0.125, 0.13], ["Ge", 0.875, 0.375, 0.13], ["Ge", 0.625, 0.625, 0.13], ["Ge", 0.875, 0.875, 0.13], ["Ge", 0.9982, 0.0015, 0.0857], ["Ge", 0.2636, 0.2392, 0.0901], ["Ge", 0.0061, 0.4947, 0.0871], ["Ge", 0.2495, 0.7523, 0.0847], ["Ge", 0.5023, 0.9971, 0.086], ["Ge", 0.7497, 0.2535, 0.0829], ["Ge", 0.494, 0.5019, 0.084], ["Ge", 0.7491, 0.7538, 0.0888], ["Ge", 0.1601, 0.3763, 0.0493], ["Ge", 0.3787, 0.1221, 0.0419], ["Ge", 0.1207, 0.8768, 0.0418], ["Ge", 0.3739, 0.6343, 0.0375], ["Ge", 0.6123, 0.3737, 0.0387], ["Ge", 0.8828, 0.128, 0.0387], ["Ge", 0.6384, 0.8843, 0.0429], ["Ge", 0.8666, 0.62, 0.0491], ["Ge", 0.035, 0.2604, 0.0072], ["Ge", 0.2253, 0.0267, 0.9985], ["Ge", 0.9889, 0.7384, 0.0065], ["Ge", 0.285, 0.4719, 0.9953], ["Ge", 0.5172, 0.2153, 0.9943], ["Ge", 0.7454, 0.0171, 0.9939], ["Ge", 0.518, 0.7604, 0.0005], ["Ge", 0.7106, 0.5405, 0.0055], ["O", 0.5564, 0.3843, 0.6188], ["O", 0.5481, 0.8932, 0.8152], ["O", 0.7449, 0.8826, 0.7722], ["O", 0.3797, 0.3472, 0.4398], ["Si", 0.4722, 0.2874, 0.6399], ["Si", 0.7144, 0.4671, 0.9184], ["Si", 0.6259, 0.9428, 0.5569], ["O", 0.1606, 0.8714, 0.8534], ["O", 0.6527, 0.1232, 0.7295], ["O", 0.4202, 0.3185, 0.886], ["O", 0.0047, 0.251, 0.9145], ["Zr", 0.4726, 0.0897, 0.7143], ["O", 0.3757, 0.1451, 0.8357], ["Si", 0.3896, 0.6165, 0.7953], ["O", 0.7937, 0.3587, 0.9007], ["O", 0.6095, 0.5982, 0.5481], ["O", 0.459, 0.1642, 0.9484], ["O", 0.0903, 0.2927, 0.7286], ["O", 0.1969, 0.4958, 0.541], ["O", 0.7364, 0.1338, 0.8026], ["O", 0.9143, 0.0397, 0.7253], ["O", 0.2742, 0.6448, 0.7676], ["Zr", 0.0599, 0.1193, 0.7393], ["O", 0.3682, 0.0106, 0.6739], ["Zr", 0.8578, 0.3769, 0.5198], ["O", 0.163, 0.9671, 0.7155], ["O", 0.9064, 0.8401, 0.9786], ["Zr", 0.7634, 0.9585, 0.7191], ["O", 0.3967, 0.3929, 0.9683], ["O", 0.3287, 0.6102, 0.5964], ["O", 0.4383, 0.3194, 0.688], ["O", 0.7124, 0.9812, 0.519], ["O", 0.5489, 0.5195, 0.4719], ["O", 0.7812, 0.4984, 0.9608], ["O", 0.3417, 0.6771, 0.5197], ["Si", 0.3217, 0.5641, 0.5495], ["O", 0.5035, 0.8756, 0.5494], ["O", 0.4238, 0.467, 0.5382], ["O", 0.4834, 0.7094, 0.773], ["O", 0.9895, 0.4812, 0.9118], ["O", 0.9609, 0.2183, 0.7826], ["O", 0.5826, 0.4235, 0.928], ["Si", 0.0451, 0.496, 0.9563], ["Zr", 0.6973, 0.4681, 0.5909], ["Zr", 0.477, 0.145, 0.8876], ["O", 0.0233, 0.4705, 0.4857], ["O", 0.3259, 0.7584, 0.9147], ["Si", 0.0166, 0.6177, 0.7601], ["O", 0.4178, 0.4782, 0.8014], ["Zr", 0.9347, 0.2038, 0.5953], ["Si", 0.0454, 0.9828, 0.6109], ["O", 0.1943, 0.8895, 0.5204], ["O", 0.283, 0.7735, 0.6863], ["Zr", 0.3797, 0.6746, 0.6508], ["O", 0.3418, 0.2548, 0.6205], ["O", 0.939, 0.8253, 0.8979], ["O", 0.4519, 0.9922, 0.4843], ["Si", 0.2282, 0.0146, 0.6735], ["Si", 0.3696, 0.8854, 0.929], ["Si", 0.3346, 0.4169, 0.6971], ["O", 0.9153, 0.7769, 0.5178], ["Zr", 0.8719, 0.4132, 0.7867], ["Zr", 0.3626, 0.8503, 0.513], ["O", 0.8348, 0.3643, 0.5865], ["O", 0.154, 0.1102, 0.8827], ["O", 0.0546, 0.7227, 0.7923], ["O", 0.5565, 0.2682, 0.7851], ["Si", 0.7956, 0.0838, 0.5003], ["O", 0.0747, 0.4851, 0.7738], ["O", 0.6562, 0.1438, 0.9923], ["Zr", 0.2609, 0.9917, 0.8328], ["Si", 0.4688, 0.8523, 0.7763], ["O", 0.7722, 0.1743, 0.623], ["O", 0.3901, 0.5429, 0.6888], ["O", 0.1849, 0.4689, 0.9545], ["O", 0.1916, 0.1559, 0.6755], ["O", 0.9982, 0.0184, 0.9376], ["Zr", 0.7729, 0.7014, 0.5415], ["O", 0.907, 0.6261, 0.8469], ["O", 0.7002, 0.7204, 0.8282], ["O", 0.5394, 0.7361, 0.6497], ["O", 0.7471, 0.4829, 0.8201], ["O", 0.0382, 0.6302, 0.9719], ["O", 0.9228, 0.0167, 0.4836], ["O", 0.1704, 0.6277, 0.8783], ["O", 0.6463, 0.1358, 0.8758], ["Zr", 0.7018, 0.7815, 0.6407], ["Zr", 0.3888, 0.2955, 0.7968], ["O", 0.7198, 0.1346, 0.4621], ["Zr", 0.0371, 0.1897, 0.8338], ["O", 0.83, 0.3546, 0.4593], ["O", 0.3729, 0.6741, 0.841], ["Si", 0.5546, 0.4918, 0.5204], ["O", 0.9816, 0.3924, 0.9842], ["O", 0.2632, 0.9486, 0.9549], ["O", 0.5479, 0.1674, 0.6508], ["O", 0.6156, 0.6489, 0.9832], ["Zr", 0.2, 0.7787, 0.7385], ["O", 0.2249, 0.3911, 0.6671], ["O", 0.7123, 0.5814, 0.8901], ["O", 0.0915, 0.2694, 0.616], ["O", 0.3944, 0.9737, 0.8907], ["O", 0.8338, 0.5416, 0.5369], ["Si", 0.6781, 0.2148, 0.7676], ["O", 0.0056, 0.8582, 0.591], ["O", 0.7483, 0.9425, 0.8496], ["O", 0.9621, 0.3583, 0.845], ["O", 0.2884, 0.398, 0.7437], ["O", 0.1454, 0.646, 0.45], ["Si", 0.076, 0.1277, 0.9232], ["O", 0.8357, 0.1839, 0.5324], ["Si", 0.2084, 0.2672, 0.6426], ["O", 0.3809, 0.541, 0.9068], ["O", 0.175, 0.9631, 0.6311], ["O", 0.2052, 0.3159, 0.4891], ["O", 0.7543, 0.6323, 0.6091], ["Si", 0.1552, 0.3711, 0.7622], ["O", 0.6752, 0.978, 0.6581], ["Zr", 0.0449, 0.7338, 0.8568], ["O", 0.6977, 0.7328, 0.4836], ["O", 0.1915, 0.3035, 0.8042], ["O", 0.5123, 0.9271, 0.7369], ["Si", 0.3103, 0.6473, 0.884], ["O", 0.139, 0.1571, 0.9706], ["O", 0.6524, 0.3902, 0.5324], ["Si", 0.6597, 0.0948, 0.6294], ["O", 0.3484, 0.8306, 0.4473], ["O", 0.7916, 0.8072, 0.6898], ["Si", 0.9337, 0.3623, 0.8932], ["Si", 0.1218, 0.3998, 0.5158], ["O", 0.0355, 0.061, 0.5667], ["O", 0.6055, 0.0549, 0.5856], ["O", 0.7752, 0.9753, 0.9424], ["Si", 0.7673, 0.6054, 0.8448], ["O", 0.0222, 0.3267, 0.5406], ["O", 0.1301, 0.0658, 0.7971], ["O", 0.884, 0.5693, 0.758], ["O", 0.713, 0.8465, 0.5799], ["Si", 0.9042, 0.9095, 0.9344], ["O", 0.0732, 0.6712, 0.719], ["O", 0.9635, 0.0655, 0.6377], ["Si", 0.6881, 0.8569, 0.8163], ["O", 0.48, 0.8608, 0.9604], ["O", 0.3289, 0.8884, 0.7849], ["O", 0.1321, 0.1284, 0.4481], ["O", 0.8911, 0.1186, 0.86], ["Zr", 0.0249, 0.9031, 0.5317], ["Si", 0.4412, 0.4191, 0.9199], ["O", 0.3675, 0.1658, 0.7515], ["O", 0.7629, 0.3205, 0.7533], ["Si", 0.7561, 0.0857, 0.8486]]}, "definitions": "The barrier for holes is the channel's valence edge less the insulator's, and that for electrons is the insulator's conduction edge less the channel's. By our own rule, the glass's valence edge passes over one filled level for every 20 anions, which in oxides usually puts it 0.2 to 0.7 eV under the highest, and with nitrogen can put it further. Its conduction edge passes over up to as many empty levels that are spread over fewer than ten atoms.", "run_times": ["r²SCAN and HSE06 on the channel's crystal in our DFT code (8 atoms): 44 s on 16 vCPUs (Intel Xeon).", "melt, quench and vibrations of the glass with PET-MAD, 6 runs (105 atoms): 914 to 1,838 s each on 4 vCPUs (AMD EPYC, Intel Xeon).", "r²SCAN relaxation of the glass in our DFT code, 6 runs (105 atoms): 167 to 313 s each on 16 vCPUs (AMD EPYC).", "levels of the glass in our DFT code, once with HSE06 and twice with dielectric-dependent PBE0, 6 runs (105 atoms): 193 to 270 s each on 16 vCPUs (AMD EPYC).", "melt and quench of the insulator on the channel with PET-MAD, 10 runs (239 atoms): 1,004 to 1,331 s each on 16 vCPUs (AMD EPYC).", "r²SCAN relaxation of the stack in our DFT code, 10 runs (239 atoms): 202 to 715 s each on 16 vCPUs (AMD EPYC, Intel Xeon)."]}